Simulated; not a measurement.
{"formula": "Zr3PdC", "space_group": "Cmcm", "property": "optical response and colour of a metal", "method": {"name": "r²SCAN", "program": "dft", "known_error": "In our tests on 21 metals, its reflectance near 633 nm missed the measured one by 4 percentage points in the median, but by 19 to 28 in copper, TiN and AuAl₂, and in an earlier test by 38 in VN."}, "notes": ["The spectrum is that of independent particles, without local fields or spin–orbit coupling. The free electrons' damping isn't calculated, but taken as 0.1 eV. The transitions between bands are smeared by 0.1 eV, and their lifetimes, which would smooth peaks and dips, are left out.", "A reflectance is a flat surface's at normal incidence, and the colour is that of its mirror reflection in daylight. They and ε are means over polarisations. The film is free-standing and has that mean ε, and the sunlight is AM1.5G. The sphere is far smaller than the wavelength, and a value for a range is a mean over photon energy. The dip is the lowest clear local minimum from 390 to 750 nm, and its place is only rough.", "The lowest plasmon is taken as the first energy at which ε₁ rises through zero with an ε₂ under 2, or under 5 if that zero is sharp. The strongest peak of energy loss can lie far higher."], "values": {"unscreened_plasma_energy_of_free_electrons_eV": 2.76, "least_unscreened_plasma_energy_over_polarisations_eV": 2.22, "polarisation_of_plasmon_and_onset": "along a", "lowest_plasmon_eV": 6.83, "interband_onset_eV": null, "reflectance_percent": {"450 nm": 40, "550 nm": 54, "633 nm": 55, "650 nm": 55}, "permittivity_at_633_nm": {"ε1": -2.5, "ε2": 19}, "dip_in_reflectance": {"wavelength_nm": 400, "reflectance_percent": 36}, "interband_ε2": {"0.5 eV": 68, "0.75 eV": 45, "1 eV": 34, "1.25 eV": 33, "1.5 eV": 28, "2 eV": 18, "3 eV": 9.2, "5 eV": 11}, "plasmonic_quality_−ε1/ε2_at_633_nm": 0.13, "colour_CIELAB": {"L*": 78, "a*": -1, "b*": 13, "C*": 13}, "sunlight_absorbed_by_an_opaque_piece_percent": 44, "daylight_through_a_10_nm_film_percent": 31, "width_of_hyperbolic_range_eV": 0.0, "absorption_of_a_small_sphere_in_water_um2_per_um3": {"400 to 700 nm": 19, "700 to 1350 nm": 4.9}, "mean_interband_ε2_from_800_to_2500_nm": 39}, "structure": {"cell": {"a": 3.344, "b": 11.757, "c": 9.015}, "sites": [["Zr", "4c", 0, 0.0583, 0.25], ["Zr", "8f", 0, 0.3738, 0.0599], ["Pd", "4c", 0, 0.7489, 0.25], ["C", "4a", 0, 0, 0]], "relaxed_in": "r²SCAN", "starting_structure": "a calculated one from the Open Quantum Materials Database"}, "ground_state": {"method": "r²SCAN", "program": "dft", "energy_above_hull_meV_per_atom": 0, "magnetic_order": "none"}, "notes_on_the_results": {"notes": ["The free electrons' plasma energy is 2.76 eV (3.4 along a, 2.2 along b and 2.6 along c). The plasmon is given for light polarised along a, where the crystal conducts best. That polarisation's ε₁ first rises through zero at 2.47 eV, but with an ε₂ of 13 that is too damped to count as a plasmon. The lowest zero that is sharp, or has little loss, is the plasmon at 6.83 eV. By axis, the lowest plasmons are: 6.83 eV (a zero at 2.47 eV is too damped) along a, none under 8 eV (a zero at 0.30 eV is too damped) along b and none under 8 eV (a zero at 0.32 eV is too damped) along c.", "For light polarised along a, the ε₂ of the transitions between bands is already over 1 at 0.3 eV, the lowest energy that is looked at, so no onset is given. A clear window, in which it stays under 1 just above the plasmon, is looked for only where the plasmon lies under 5 eV.", "At 633 nm, depending on the polarisation, it reflects 55% along a, 53% along b and 58% along c, a contrast of 4 points by the unrounded values.", "The absorption of a small sphere of it in water has no strong, clear peak between 0.5 and 5 eV, but rises to 45 μm² per μm³ by 5 eV. The sphere's plasmon needs ε₁ near −3.5 and a small ε₂.", "From 0.3 eV, the lowest energy that is looked at, to 1.53 eV, ε₁ is negative for one polarisation and positive for another, and that is the widest of several such stretches. But to count as hyperbolic it has to be larger in size than ε₂ in both, and no such range is 0.05 eV wide. Within that stretch it comes nearest at 0.74 eV, where ε is −26 + 55i along a, 17 + 37i along b and 4.2 + 50i along c."]}, "run_times": {"this_property": ["r²SCAN single point with independent-particle optics (10 atoms, 432 k-points, 216-point k-mesh for the optics, 154 bands, k·p interpolation between the k-points): 2.0 min on 4 vCPUs (AMD EPYC)."]}}